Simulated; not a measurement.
{"property": "adsorption energy", "adsorbate": "Cl", "adsorbate_name": "chlorine atom", "adsorbate_formula": "Cl", "surface": "bare α-MoO₃(010)", "series": ["Adsorption of single atoms on bare α-MoO₃(010), changing the element", "Adsorption of Cl on bare oxides, changing the oxide"], "definition": "The energy of the slab with one adsorbate, less those of the relaxed clean slab and the free adsorbate, so that a negative one means binding. It has no zero-point, thermal or spin–orbit term.", "method": "Plane-wave PAW DFT, with a dipole correction and Gaussian smearing of 0.01 eV, extrapolated to none. r²SCAN+rVV10 relaxed the slabs at a cutoff of 570 eV with a shifted 2×2 mesh. rev-vdW-DF2, RPBE-D3, HSE06-D3 and ωB97M-V are self-consistent single points on those structures, at 510 eV (570 for ωB97M-V). D3 is the dftd3 library's, with zero damping for RPBE and Becke–Johnson damping for HSE06. The free adsorbate is in a box, at Γ. The DFT code's cutoffs are the middle of a smooth edge, and its single points have its search for lower electronic states. Its runs with the adsorbate are spin-polarised, with the total moment held.", "slab": "The slab was cut from the bulk crystal, with one double layer of octahedra, of which the lower Mo and two in three of their O are held. Its cell has 54 O and 18 Mo, and one adsorbate on one side, which is 0.77 per nm².", "search": "The learned potential PET-MAD with D3 proposed poses from 64 starts and 8 further moves. DFT took a few steps in 11 trials, and went on to relax 5. The search didn't look for reactions with the surface or for sites beneath it, which may lie lower. Starts were put in contact, so a barrier may lie between the gas and a structure here.", "known_errors": "Against 25 measured energies of small molecules on bare MgO, TiO₂ and ZnO, r²SCAN+rVV10 passed our check. It missed them by 0.12 eV on average (20% of their mean), always binding too strongly, and changes between like cases by 0.08 eV (23%). The other methods' errors in the energies were 9% in rev-vdW-DF2, 17% in RPBE-D3, 24% in HSE06-D3 and 19% in ωB97M-V. None of those adsorbates had Cl, so this case counts as unchecked. In 76 adsorptions of molecules on silicon and, less often, its oxide and nitride, mostly weak ones, the mean differences from our values corrected to CCSD(T) were 8% (0.05 eV) for r²SCAN+rVV10, 10% for rev-vdW-DF2, 12% for ωB97M-V, 15% for RPBE-D3 and 17% for HSE06-D3. In 70 random cases, two searches that were at least as thorough as this one differed by over 0.05 eV in five (by up to 1.2 eV, or about 50%), and in a sixth only one of them found a minimum with the molecule whole. So a lower structure is missed in a few per cent or more. In 25 cases, 1.3 to 2 times the area moved the energy by 0.02 eV on average (1%), and 0.19 at most. In 27 cases on nine crystalline faces, a slab half as thick again moved it by 0.01 eV on average (1%) and 0.08 at most, but on rutile TiO₂(110) the thickness moved it by up to 0.3 eV (12%).", "notes": ["The face's indices are those of the setting Pbnm. The slab is one sheet, which is too thin for a step that removes Mo."], "adsorption_energy_eV": {"r²SCAN+rVV10": -0.22, "rev-vdW-DF2": -0.2, "RPBE-D3": -0.14, "HSE06-D3": -0.14, "ωB97M-V": -0.08}, "agreement": "The 5 functionals agree on the sign. They span 0.14 eV, or 64% of r²SCAN+rVV10's value.", "the_same_from_half_of_Cl2_eV": {"r²SCAN+rVV10": 1.09, "rev-vdW-DF2": 1.21, "RPBE-D3": 1.16, "HSE06-D3": 1.17, "ωB97M-V": 1.17}, "in_r²SCAN+rVV10": {"geometry": {"about": "A bond here is a distance within 0.4 Å of the sum of two covalent radii, or 0.3 Å with H.", "binding": "No atom of it is within bonding distance of the surface, and it has no ordinary hydrogen bond.", "pair_that_comes_nearest_to_a_bond_ang": {"adsorbate Cl to surface O": 2.58}, "height_of_its_lowest_Cl_over_the_outermost_O_ang": 1.34, "largest_move_in_the_slab_but_for_H_ang": {"O": 0.12}, "shortest_distance_to_its_periodic_images_ang": 11.04}, "parts_of_the_energy_eV": {"straining_the_slab": 0.02, "joining_the_two_in_those_shapes": -0.24}, "rVV10's_term_within_the_whole_eV": -0.12, "bader_charges_e": {"net_on_the_adsorbate's_atoms": -0.02}, "shift_of_the_vacuum_level_on_adsorption_eV": 0.05, "moments_muB": {"free_adsorbate": 1.0, "clean_slab": 0.0, "slab_with_the_adsorbate": 1.0, "of_which_on_the_adsorbate_by_hirshfeld": 0.9}, "vibrations": {"about": "Harmonic and unscaled. The slab is fixed. Modes against the surface are rough, and those under 100 cm⁻¹ aren't listed.", "change_of_zero_point_energy_on_adsorption_eV": 0.01}, "other_relaxed_structures": [{"binding": "It is bonded to 1 Mo of the surface.", "closest_bonds": ["adsorbate Cl to surface Mo (which had bonds to 6 O), 2.42 Å"], "energy_from_the_same_zero_eV": 0.06}], "structure": {"about": "In Å, from the slab's nearest atom, with z along the outward normal.", "cell_ang": [[11.036, 0.0, 0.0], [0.0, 11.71, 0.0], [0.0, 0.0, 23.0]], "adsorbate": ["Cl 1.50 -1.64 1.31"], "nearest_atoms_of_the_slab": ["O 0.00 0.00 0.00", "O -0.05 -4.02 -0.03", "O 3.80 0.02 -0.02", "O 3.70 -3.95 -0.01", "O 0.01 -2.04 -1.85", "Mo 0.02 0.13 -1.67", "O 1.86 -0.17 -2.18", "O 3.70 -2.03 -1.88", "Mo 0.01 -3.79 -1.68", "Mo 3.71 0.14 -1.67"]}}, "orbital_levels_from_the_vacuum_eV": {"about": "A thin slab's edges differ from a thick crystal's, and may be those of either face. An empty level within 1.2 eV of the vacuum is left out.", "r²SCAN+rVV10": {"clean_slab_over_the_whole_zone": {"highest_filled": -8.9, "lowest_empty": -6.58}, "free_adsorbate": {"highest_filled": -8.41, "lowest_empty": -7.13}, "clean_slab_on_the_mesh": {"highest_filled": -9.01, "lowest_empty": -6.4}, "with_the_adsorbate_on_the_mesh": {"highest_filled": -8.4, "lowest_empty": -7.09, "shares_of_those_on_the_adsorbate": [0.9, 0.84]}}, "HSE06": {"clean_slab_over_the_whole_zone": {"highest_filled": -9.62, "lowest_empty": -6.35}, "free_adsorbate": {"highest_filled": -9.18, "lowest_empty": -6.64}, "clean_slab_on_the_mesh": {"highest_filled": -9.74, "lowest_empty": -6.15}, "with_the_adsorbate_on_the_mesh": {"highest_filled": -9.13, "lowest_empty": -6.59, "shares_of_those_on_the_adsorbate": [0.9, 0.82]}}}, "runs_below": "They are those on the slab with its adsorbate, and any that ran out of memory. The references' had like inputs, and are left out with their warnings. The first steps were stopped after six on purpose, which the DFT code can call a failure.", "run_times": ["search for poses with the learned potential PET-MAD-S 1.6.0 and D3 (73 atoms): 555 s on 16 vCPUs (AMD EPYC).", "r²SCAN+rVV10 first steps from several poses in the DFT code, 3 runs (73 atoms): 677 to 1,862 s each on 8 vCPUs (AMD EPYC).", "r²SCAN+rVV10 relaxation, 4 runs (73 atoms): 362 to 870 s each on 8 vCPUs (AMD EPYC).", "run in the DFT code that needed more memory: 259 s on 8 vCPUs (AMD EPYC).", "r²SCAN+rVV10 forces at displaced structures, for vibrations, in the DFT code (73 atoms): 587 s on 16 vCPUs (AMD EPYC).", "r²SCAN+rVV10 single point, 2 runs (73 atoms): 406 to 563 s each on 8 vCPUs (AMD EPYC, Intel Xeon).", "rev-vdW-DF2 and RPBE single points (73 atoms): 418 s on 8 vCPUs (AMD EPYC).", "HSE06 single point (73 atoms): 45 s on one H200.", "ωB97M-V single point (73 atoms): 191 s on one H200."]}